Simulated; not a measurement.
{"formula": "KCaLaH6", "space_group": "P-6", "property": "relaxed structure and formation energy", "method": {"name": "r²SCAN", "program": "dft", "known_error": "On compounds other than oxides and halides in our tests, it missed measured formation enthalpies by 0.06 eV per atom and volumes by 1.6% on average. Its competing phases and elements may have used any of our builds. Put on one zero, their energies agreed within 0.13 meV per atom in nine of ten, but about one magnetic run in fifty ended in another state."}, "notes": ["A learned potential took the relaxation's first steps, and DFT finished it. No distortion of lower symmetry was looked for, except any that an order of spins or orbitals brings, so the crystal may be unstable against one.", "The hull is built from a list of measured and predicted phases of these elements, in the same method. Most of those were relaxed by a learned potential and then loosely by DFT, which in a few left the potential's cell as it was.", "The formation energy leaves out zero-point energy, which matters with so much hydrogen.", "A label such as H1 counts that element's sites, in the structure's order.", "The formation energy is relative to bcc K, fcc Ca, double hcp La and H₂ molecules.", "Our list of phases has no other structure of this formula, so none was compared.", "The gap in r²SCAN is typically 20 to 30% too narrow, by our tests."], "structure": {"cell": {"a": 6.198, "c": 3.762}, "sites": [["K", "1a", 0, 0, 0], ["Ca", "1c", "1/3", "2/3", 0], ["La", "1f", "2/3", "1/3", 0.5], ["H", "3j", 0.4477, 0.0817, 0], ["H", "3k", 0.0849, 0.7046, 0.5]], "relaxed_in": "r²SCAN", "before_relaxation": {"source": "a calculated one, made by putting other elements into a structure from the Materials Project or the Crystallography Open Database and relaxing it with the learned potential PET-OMat", "space_group": "P-6", "cell": {"a": 6.21, "c": 3.754}, "sites": [["K", "1a", 0, 0, 0], ["Ca", "1c", "1/3", "2/3", 0], ["La", "1f", "2/3", "1/3", 0.5], ["H", "3j", 0.4483, 0.0823, 0], ["H", "3k", 0.0842, 0.7016, 0.5]]}}, "values": {"formation_energy_eV_per_atom": -0.584, "energy_above_hull_meV_per_atom": 17, "cohesive_energy_eV_per_atom": 2.9, "band_gap_eV": 3.51, "gap_is_direct": false, "least_direct_gap_eV": 3.72, "density_g_per_cm3": 2.97, "volume_Å3_per_atom": 13.91, "magnetic_order": "none", "dimensions_of_bonding": 3, "is_polar": false, "nearest_neighbours_Å": {"Ca–H": 2.3, "La–H": 2.39, "K–H": 2.56}, "neighbours": {"K": "9 H (3 at 2.56 and 6 at 2.85 Å)", "Ca": "9 H (3 at 2.30 and 6 at 2.52 Å)", "La": "9 H (6 at 2.39 and 3 at 2.46 Å)", "H1": "1 Ca at 2.30 Å, 2 La at 2.39 Å and 1 K at 2.56 Å", "H2": "1 La at 2.46 Å, 2 Ca at 2.52 Å and 2 K at 2.85 Å"}, "shortest_distances_of_other_pairs_Å": {"K–Ca": 3.58, "K–K": 3.76, "Ca–Ca": 3.76, "La–La": 3.76}, "lowest_mixture_of_other_formulas": [{"formula": "CaLa3H11", "space_group": "C2/m", "share_of_atoms": 0.556, "formation_energy_eV_per_atom": -0.695, "structure_is_from": "our own calculations"}, {"formula": "CaH2", "space_group": "Pnma", "share_of_atoms": 0.222, "formation_energy_eV_per_atom": -0.673, "structure_is_from": "the Materials Project"}, {"formula": "KH", "space_group": "Fm-3m", "share_of_atoms": 0.222, "formation_energy_eV_per_atom": -0.292, "structure_is_from": "the Materials Project"}], "energy_above_that_mixture_meV_per_atom": 17}, "notes_on_the_results": {"notes": ["Through its 9 H, Ca shares faces with 2 Ca, and edges with 6 La. Through its 9 H, La shares faces with 2 La, and edges with 6 Ca. That count leaves out K.", "No moments survive from a start with parallel spins.", "The band gap is indirect, from K to a point near k = (0.31, 0.33, 0.29). The least direct gap lies at M. Here k is in the reciprocal axes of the conventional cell."]}, "run_times": {"relaxation_and_ground_state": ["r²SCAN single point, 2 runs (9 atoms): 7 s (96 k-points, spin-polarised) and 9 s (360 k-points) on 4 vCPUs (Intel Xeon).", "r²SCAN relaxation (9 atoms, 96 k-points, 6 steps): 14 s on 4 vCPUs (Intel Xeon).", "r²SCAN single point with band energies, 3 runs (9 atoms, 96 k-points): from 6 s (bands at 21 k-points) to 11 s (bands at 88 k-points) on 4 vCPUs (Intel Xeon), summing to 27 s.", "Together these used 3.8 vCPU-minutes."]}}